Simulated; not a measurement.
{"series": "Rh(EtCp)(chd)* + O* → Rh(EtCp)* + cyclo[CH(O)CHCH2CH2CHCH]* (EtCp is ethylcyclopentadienyl, C7H9) (chd is 1,3-cyclohexadiene, C6H8), on the clean faces of conductors", "what_changes": "the face", "about": "These values are gathered from the members' own records, and the series may have further members that aren't given here. A pair of members is compared in the methods that have both. The methods disagree on it if two put it in opposite orders, each by more than any stated margin, and it's otherwise too close to tell if one is within that margin. Signs are counted likewise. A percentage is null where the mean size is within the margin. Agreement between methods doesn't show that they're right.", "quantities": [{"quantity": "the reaction's energy, in eV", "methods_and_checks": ["Plane-wave PAW DFT. rev-vdW-DF2 made the structures and vibrations, from starts that learned potentials proposed, and r²SCAN+rVV10, optB88-vdW and RPBE are single points on those structures. optB88-vdW is close kin to rev-vdW-DF2, so their agreement shows little, and RPBE has no dispersion, so it binds large fragments too weakly. A star marks what is adsorbed. Each fragment is alone in its cell on a clean face, where a film that grows is crowded and rough. Energies are electronic, with no zero-point energy unless they say so. Against 9 binding energies of H, O and small molecules on Ru, Rh and Ir, derived from measurements, the mean absolute error was 0.33 eV (29% of the mean size) in rev-vdW-DF2, 0.49 (43%) in r²SCAN+rVV10, 0.33 (29%) in optB88-vdW and 0.29 (25%) in RPBE. In rev-vdW-DF2, all of them were too strong. RPBE's error is mostly that of NH₃ and two alkanes, which it binds too weakly or not at all. In rev-vdW-DF2, 7 differences between them of over 0.2 eV (0.61 on average) were 25% off, and 100% had the right sign. So rev-vdW-DF2 missed our pass mark (0.2 eV and 25%, with differences under 50% off and 85% right in sign). Trends between faces are barely tested. No measured case had a halogen, a precursor or a large ligand, or was on Mo or a compound. In all 26 whole reactions that were checked against tabulated enthalpies (of metal halides, carbonyls and RuO₄), all four methods put the way from the gaseous precursor to the film too far uphill, by a mean 1.6 to 1.9 eV a molecule (47% to 57% of the mean size). Their spread doesn't show this error, and how it's shared among the steps is unknown."], "members": [{"member": "Rh(100)", "note": "Rh(EtCp)(chd)* is taken as it lands from the gas, with no full bond from its Rh to the slab. A form with one may be much lower, and may be the one in which it lands on another face.", "rev-vdW-DF2": -2.04, "r²SCAN+rVV10": -2.18, "optB88-vdW": -2.1, "RPBE": -1.63}, {"member": "Rh(211)", "note": "Rh(EtCp)(chd)* has a ring that lies on the slab, and holds its Rh by only one carbon, so it's well on the way to splitting. Rh(EtCp)* has a ring that lies on the slab, and holds its Rh by only one carbon, so it's well on the way to splitting.", "rev-vdW-DF2": -0.39, "r²SCAN+rVV10": -0.46, "optB88-vdW": -0.41, "RPBE": -0.58}], "agreement": {"margin": 0.05, "all methods but RPBE": {"on_each_member's_sign": {"agree": 2, "disagree": 0}, "on_each_pair's_order": {"agree": 1, "disagree": 0}}, "all methods": {"on_each_member's_sign": {"agree": 2, "disagree": 0}, "on_each_pair's_order": {"agree": 1, "disagree": 0}}, "r²SCAN+rVV10 against rev-vdW-DF2": {"on_each_member's_sign": {"agree": 2, "disagree": 0}, "on_each_pair's_order": {"agree": 1, "disagree": 0}, "mean_difference": -0.105, "mean_absolute_difference_as_percent_of_the_mean_size": 8.6, "mean_absolute_difference_in_changes_between_members_as_percent_of_their_mean_size": 4.2}, "optB88-vdW against rev-vdW-DF2": {"on_each_member's_sign": {"agree": 2, "disagree": 0}, "on_each_pair's_order": {"agree": 1, "disagree": 0}, "mean_difference": -0.04, "mean_absolute_difference_as_percent_of_the_mean_size": 3.3, "mean_absolute_difference_in_changes_between_members_as_percent_of_their_mean_size": 2.4}, "RPBE against rev-vdW-DF2": {"on_each_member's_sign": {"agree": 2, "disagree": 0}, "on_each_pair's_order": {"agree": 1, "disagree": 0}, "mean_difference": 0.11, "mean_absolute_difference_as_percent_of_the_mean_size": 24.7, "mean_absolute_difference_in_changes_between_members_as_percent_of_their_mean_size": 36.4}}}]}